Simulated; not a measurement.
{"formula": "Hf2Zr3Zn3", "space_group": "Immm", "property": "optical response and colour of a metal", "method": {"name": "r²SCAN", "program": "dft", "known_error": "In our tests on 21 metals, its reflectance near 633 nm missed the measured one by 4 percentage points in the median, but by 19 to 28 in copper, TiN and AuAl₂, and in an earlier test by 38 in VN."}, "notes": ["The spectrum is that of independent particles, without local fields or spin–orbit coupling. The free electrons' damping isn't calculated, but taken as 0.1 eV. The transitions between bands are smeared by 0.1 eV, and their lifetimes, which would smooth peaks and dips, are left out.", "A reflectance is a flat surface's at normal incidence, and the colour is that of its mirror reflection in daylight. They and ε are means over polarisations. The film is free-standing and has that mean ε, and the sunlight is AM1.5G. The sphere is far smaller than the wavelength, and a value for a range is a mean over photon energy. The dip is the lowest clear local minimum from 390 to 750 nm, and its place is only rough.", "The lowest plasmon is taken as the first energy at which ε₁ rises through zero with an ε₂ under 2, or under 5 if that zero is sharp. The strongest peak of energy loss can lie far higher. Over 8 eV ε₁ often grazes zero, so the plasmon can be many eV wide, and another zero could have counted. Its energy hasn't been tested against measurement."], "values": {"unscreened_plasma_energy_of_free_electrons_eV": 2.06, "least_unscreened_plasma_energy_over_polarisations_eV": 1.78, "polarisation_of_plasmon_and_onset": "along b", "lowest_plasmon_eV": 15.3, "interband_onset_eV": null, "reflectance_percent": {"450 nm": 53, "550 nm": 54, "633 nm": 55, "650 nm": 55}, "permittivity_at_633_nm": {"ε1": 1.8, "ε2": 23}, "dip_in_reflectance": {"wavelength_nm": 390, "reflectance_percent": 51}, "interband_ε2": {"0.5 eV": 64, "0.75 eV": 41, "1 eV": 35, "1.25 eV": 35, "1.5 eV": 29, "2 eV": 23, "3 eV": 15, "5 eV": 7.6}, "colour_CIELAB": {"L*": 79, "a*": 0, "b*": 1, "C*": 1}, "sunlight_absorbed_by_an_opaque_piece_percent": 43, "daylight_through_a_10_nm_film_percent": 20, "width_of_hyperbolic_range_eV": 0.0, "absorption_of_a_small_sphere_in_water_um2_per_um3": {"400 to 700 nm": 14, "700 to 1350 nm": 4.3}, "mean_interband_ε2_from_800_to_2500_nm": 39}, "structure": {"cell": {"a": 3.266, "b": 4.878, "c": 19.562}, "sites": [["Hf", "4i", 0, 0, 0.233], ["Zr", "2a", 0, 0, 0], ["Zr", "4j", 0.5, 0, 0.3765], ["Zn", "2c", 0.5, 0.5, 0], ["Zn", "4j", 0.5, 0, 0.1162]], "relaxed_in": "r²SCAN", "starting_structure": "a calculated one from the Alexandria database"}, "ground_state": {"method": "r²SCAN", "program": "dft", "energy_above_hull_meV_per_atom": 47, "magnetic_order": "none"}, "notes_on_the_results": {"notes": ["The free electrons' plasma energy is 2.06 eV (2.1 along a, 2.3 along b and 1.8 along c). The plasmon is given for light polarised along b, where the crystal conducts best. That polarisation's ε₁ first rises through zero at 0.64 eV, but with an ε₂ of 51 that is too damped to count as a plasmon. The lowest zero that is sharp, or has little loss, is the plasmon at 15.30 eV.", "For light polarised along b, the ε₂ of the transitions between bands is already over 1 at 0.3 eV, the lowest energy that is looked at, so no onset is given. A clear window, in which it stays under 1 just above the plasmon, is looked for only where the plasmon lies under 5 eV.", "At 633 nm, depending on the polarisation, it reflects 56% along a, 53% along b and 55% along c, a contrast of 3 points.", "The absorption of a small sphere of it in water has no strong, clear peak between 0.5 and 5 eV, but rises to 67 μm² per μm³ by 5 eV. The sphere's plasmon needs ε₁ near −3.5 and a small ε₂.", "From 2.10 eV to 2.48 eV, ε₁ is negative for one polarisation and positive for another, and that is the widest of several such stretches. But to count as hyperbolic it has to be larger in size than ε₂ in both, and no such range is 0.05 eV wide. Within that stretch it comes nearest at 2.20 eV, where ε is 3.0 + 23i along a, 1.9 + 21i along b and −1.1 + 21i along c."]}, "run_times": {"this_property": ["r²SCAN single point with independent-particle optics (8 atoms, 405 k-points, 134 bands, k·p interpolation between the k-points): 2.4 min on 4 vCPUs (AMD EPYC)."]}}